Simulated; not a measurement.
{"film": "amorphous In–Ga–Zn oxide (In:Ga:Zn = 1:2:1)", "defect": "none", "method": "Plane-wave PAW DFT in VASP 6.6.1, with the potentials In_d, Ga_d_GW, Zn, O and H, at 450 eV, in a periodic amorphous cell of about 72 metal atoms, made self-consistent at the one k-point (¼, ¼, ¼). Each run begins with a rough one in PBEsol, which in a charged cell gives a BRMIX warning, as it starts from neutral atoms. Every run is a single point at a structure that r²SCAN relaxed in our DFT code, in a cell that a learned potential had quenched. r²SCAN and LAK are meta-GGAs, and HSE06 is a screened hybrid. A shift is a core electron's binding energy, as XPS sees it, less its element's mean in the perfect cell. An initial-state shift has no hole, and is that of the depth of r²SCAN's 1s level, for the metals too. A shift with the hole comes from the cost in total energy of taking an electron from one atom's O 1s, In 3d, Ga 2p or Zn 2p shell and out of the cell, while the valence electrons relax, without spin, and the atoms and the other core electrons are held. That cost less the 1s level's depth is set against its mean over eight O, or two atoms of that metal, drawn at random from the perfect cell, and the difference is added to the initial-state shift. So a cell's drawn atoms of one element have the same mean shift in every method, and the methods' agreement on the metals is partly by construction. The crystals were relaxed in r²SCAN in VASP, and then run likewise. In, Ga and Zn count as bonded to O within 2.65, 2.35 and 2.5 Å, and to H within 2.45, 2.2 and 2.25, and H to O within 1.3.", "film's_making": "The film is modelled by 8 cubic, periodic and stoichiometric cells of 171 atoms, with no surface and no hydrogen of their own. A learned potential cooled each from a melt, at 10 K/ps from 1,900 to 700 K, at no pressure. r²SCAN relaxed the cells to zero pressure, though a cube keeps a shear stress of about 1 GPa, and aged them: it put a vacancy (neutral, and +2) or a proton at each O, or a hydride beside each metal atom, relaxed, undid that and relaxed again, and kept any form that was over 0.04 eV lower with no O–O or metal–metal bond. A wider search can still find lower ones. A sputtered or ALD film isn't made so, and its structure may differ.", "known_errors": "An initial-state shift can have the wrong sign beside a defect: in our first 450 or so defects, r²SCAN's hole added 0.4 to 1.0 eV at a hydroxyl, and took 0.3 to 1.0 eV from a metal with trapped electrons, 0.2 ± 0.1 from a hydride's metal and 0.1 ± 0.2 from an O beside a vacancy. Beside a charged defect that was alone, with no free carriers, the shifts would be roughly 0.2 eV higher for each positive charge and lower for each negative one, which can be 100% of them, and that isn't added. The few drawn atoms leave the zero of the shifts with a hole unsure by about 0.04 eV, or 8% of a shift of 0.5 eV. In five defects' cells, a cutoff of 600 eV or four k-points moved r²SCAN's shifts by at most 0.01 eV, or 2% of their mean size. Between gases, such shifts were within about 5% of those of PySCF with all electrons, though each metal had only two or three gases. No larger cell was tried, and no second code has repeated a film.", "lab_check": "Against hydroxyls' measured O 1s shifts in eight crystalline hydroxides and oxyhydroxides, r²SCAN's were 14% (0.16 eV) off on average, mostly too small, which passes our bar of 25%. LAK's and HSE06's were 12% off. In amorphous InGaZnO₄, ZnGa₂O₄ and ZnAl₂O₄, seven separations of O 1s from a metal's line, less the same in that metal's own oxide, were 92% (0.23 eV) off in r²SCAN, which misses that bar, though the sources themselves scatter by 0.1 to 0.3 eV. The shifts of metal–metal bonds in GaSe and InSe had the right sign and were 33% too small, but are too few for a test. No shift at a vacancy or a hydride was checked.", "summary_of": "XPS shifts", "density_g/cm³": 5.66, "cells": 8, "the Ga 2p shift of an atom drawn at random, with the hole, in eV": {"values": 16, "mean": {"r²SCAN": 0.11, "LAK": 0.11, "HSE06": 0.11}, "standard_deviation": {"r²SCAN": 0.22, "LAK": 0.23, "HSE06": 0.22}, "least": {"r²SCAN": -0.33, "LAK": -0.32, "HSE06": -0.34}, "most": {"r²SCAN": 0.53, "LAK": 0.54, "HSE06": 0.54}, "mean_by_the_atom's_neighbours,_or_for_a_hydroxyl's_H_by_its_O's": {"4 O (11 values)": {"r²SCAN": 0.13, "LAK": 0.12, "HSE06": 0.13}, "5 O (5 values)": {"r²SCAN": 0.06, "LAK": 0.08, "HSE06": 0.05}}}, "the In 3d shift of an atom drawn at random, with the hole, in eV": {"values": 16, "mean": {"r²SCAN": 0.05, "LAK": 0.05, "HSE06": 0.05}, "standard_deviation": {"r²SCAN": 0.34, "LAK": 0.36, "HSE06": 0.36}, "least": {"r²SCAN": -0.56, "LAK": -0.56, "HSE06": -0.58}, "most": {"r²SCAN": 0.6, "LAK": 0.63, "HSE06": 0.62}, "mean_by_the_atom's_neighbours,_or_for_a_hydroxyl's_H_by_its_O's": {"5 O (8 values)": {"r²SCAN": 0.23, "LAK": 0.23, "HSE06": 0.24}, "6 O (7 values)": {"r²SCAN": -0.13, "LAK": -0.13, "HSE06": -0.14}}}, "the O 1s shift of an atom drawn at random, with the hole, in eV": {"values": 64, "mean": {"r²SCAN": 0.01, "LAK": 0.01, "HSE06": 0.01}, "standard_deviation": {"r²SCAN": 0.43, "LAK": 0.43, "HSE06": 0.44}, "least": {"r²SCAN": -0.84, "LAK": -0.84, "HSE06": -0.86}, "most": {"r²SCAN": 0.93, "LAK": 0.93, "HSE06": 0.96}, "mean_by_the_atom's_neighbours,_or_for_a_hydroxyl's_H_by_its_O's": {"Ga2Zn (6 values)": {"r²SCAN": 0.22, "LAK": 0.21, "HSE06": 0.21}, "Ga3 (3 values)": {"r²SCAN": 0.53, "LAK": 0.54, "HSE06": 0.55}, "In2Ga (7 values)": {"r²SCAN": -0.37, "LAK": -0.37, "HSE06": -0.37}, "In2GaZn (6 values)": {"r²SCAN": -0.17, "LAK": -0.19, "HSE06": -0.18}, "InGa2 (14 values)": {"r²SCAN": 0.04, "LAK": 0.05, "HSE06": 0.05}, "InGa2Zn (4 values)": {"r²SCAN": 0.35, "LAK": 0.34, "HSE06": 0.36}, "InGaZn (8 values)": {"r²SCAN": -0.22, "LAK": -0.22, "HSE06": -0.23}, "InGaZn2 (4 values)": {"r²SCAN": -0.04, "LAK": -0.05, "HSE06": -0.06}}}, "the Zn 2p shift of an atom drawn at random, with the hole, in eV": {"values": 16, "mean": {"r²SCAN": -0.03, "LAK": -0.03, "HSE06": -0.03}, "standard_deviation": {"r²SCAN": 0.28, "LAK": 0.29, "HSE06": 0.29}, "least": {"r²SCAN": -0.45, "LAK": -0.48, "HSE06": -0.46}, "most": {"r²SCAN": 0.62, "LAK": 0.63, "HSE06": 0.64}, "mean_by_the_atom's_neighbours,_or_for_a_hydroxyl's_H_by_its_O's": {"4 O (12 values)": {"r²SCAN": 0.01, "LAK": 0.02, "HSE06": 0.02}, "5 O (3 values)": {"r²SCAN": -0.24, "LAK": -0.25, "HSE06": -0.26}}}, "the binding energy of O 1s less Ga 2p's, less the same in crystalline β-Ga₂O₃, in eV": {"values": 8, "mean": {"r²SCAN": -0.23, "LAK": -0.22, "HSE06": -0.24}, "standard_deviation": {"r²SCAN": 0.04, "LAK": 0.04, "HSE06": 0.04}, "least": {"r²SCAN": -0.28, "LAK": -0.27, "HSE06": -0.29}, "most": {"r²SCAN": -0.15, "LAK": -0.16, "HSE06": -0.16}}, "the binding energy of O 1s less In 3d's, less the same in crystalline In₂O₃, in eV": {"values": 8, "mean": {"r²SCAN": 0.21, "LAK": 0.2, "HSE06": 0.18}, "standard_deviation": {"r²SCAN": 0.08, "LAK": 0.08, "HSE06": 0.09}, "least": {"r²SCAN": 0.08, "LAK": 0.07, "HSE06": 0.04}, "most": {"r²SCAN": 0.31, "LAK": 0.31, "HSE06": 0.31}}, "the binding energy of O 1s less Zn 2p's, less the same in crystalline ZnO, in eV": {"values": 8, "mean": {"r²SCAN": -0.27, "LAK": -0.24, "HSE06": -0.23}, "standard_deviation": {"r²SCAN": 0.06, "LAK": 0.07, "HSE06": 0.07}, "least": {"r²SCAN": -0.36, "LAK": -0.37, "HSE06": -0.32}, "most": {"r²SCAN": -0.18, "LAK": -0.14, "HSE06": -0.13}}}